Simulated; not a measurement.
{"formula": "LiCdSBr", "space_group": "P3m1", "property": "refractive index and optical absorption", "method": {"name": "r²SCAN+rVV10 by independent particles, moved to HSE06's gap, without excitons, local fields, phonons or spin–orbit coupling", "program": "dft", "known_error": "In our tests on 54 crystals with direct gaps over 1.2 eV, it missed the refractive index measured below the gap by 3% on average, while Abbe numbers were about a quarter too high, and absorption near the edge was often only half the measured."}, "notes": ["The onsets share the error of HSE06's gap. In our tests on 150 semiconductors to which it gave 1 to 4 eV, HSE06 missed the measured gap by 0.3 eV on average, and was up to about 1 eV too narrow in ionic ones.", "The remaining notes are on the crystal's structure and ground state.", "The gap in r²SCAN+rVV10 is typically 20 to 30% too narrow, by our tests."], "values": {"refractive_index_at_long_wavelengths": 1.99, "electronic_permittivity": 3.94, "refractive_index_at_589_nm": 2.07, "refractive_index_at_589_nm_by_polarisation": {"across c": 2.11, "along c": 1.98}, "birefringence_at_long_wavelengths": 0.091, "birefringence_at_589_nm": 0.127, "abbe_number": 14, "onset_of_direct_absorption_at_1_per_μm_eV": 2.98, "onset_above_band_gap_eV": 0.02, "onset_of_direct_absorption_at_10_per_μm_eV": 3.83, "direct_absorption_at_589_nm_per_μm": 0, "efficiency_of_an_ideal_solar_cell_0.5_μm_thick_by_direct_absorption_percent": 4.7}, "structure": {"cell": {"a": 4.164, "c": 6.669}, "sites": [["Li", "1a", 0, 0, 0], ["Cd", "1b", "1/3", "2/3", 0.4567], ["S", "1a", 0, 0, 0.3583], ["Br", "1b", "1/3", "2/3", 0.8738]], "relaxed_in": "r²SCAN+rVV10", "starting_structure": "a calculated one from the Alexandria database"}, "ground_state": {"method": "r²SCAN+rVV10", "program": "dft", "energy_above_hull_meV_per_atom": 54, "magnetic_order": "none"}, "notes_on_the_results": {"notes": ["Every transition is moved up by 0.63 eV, which makes the least direct gap 2.96 eV, as in HSE06. That is also its band gap.", "The transition across r²SCAN+rVV10's least direct gap, at Γ, is allowed: its Kane energy 2|p|²/m is 6.54 eV, as a mean over polarisations (9.8 across c and 0.00 along c). That is summed over the 2 transitions within about 0.03 eV of the lowest.", "Some polarisation reaches 1 per μm at 2.97 eV, and at 3.52 eV all of them do, a spread of 0.55 eV. By axis, it is first reached at 2.97 eV across c and 3.52 eV along c.", "Up to 10 eV, the mean ε₂, smoothed by 0.1 eV, has peaks of 5.6 at 5.9 eV, 5.8 at 8.1 eV and 5.4 at 9.3 eV.", "Sunlight (AM1.5G) offers 2.1 mA/cm² above the band gap of 2.96 eV, of which a film 500 nm thick on a mirror, with no reflection at its front, absorbs 1.9. With only the radiative loss of a perfect absorber with that gap, a film's efficiency would be 4.7%."]}, "run_times": {"this_property": ["HSE06 single point (4 atoms, 144 k-points): 10 s on 16 vCPUs (Intel Xeon).", "r²SCAN+rVV10 single point with independent-particle optics (4 atoms, 240 k-points, 37 bands, k·p interpolation between the k-points): 19 s on 4 vCPUs (Intel Xeon).", "r²SCAN+rVV10 single point with independent-particle optics (4 atoms, 240 k-points, 1 k-point for the optics, 8 empty bands): 14 s on 4 vCPUs (Intel Xeon).", "Together these used 4.9 vCPU-minutes."]}}